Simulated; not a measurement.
{"material": "amorphous Ge₃₆Sb₃₄Te₃₀", "nominal_atomic_percent": {"Ge": 36.0, "Sb": 34.0, "Te": 30.0}, "how_its_cells_were_made": "A learned potential (a NEP) cooled 6 melts of about 100 atoms (starting temperature 1200 K) at 0.7 K/ps, under 0.3 GPa, and another, PET-MAD, annealed them. VASP, in r²SCAN+rVV10 without spin, then relaxed each glass's atoms and volume at 0 K. The melts were cooled under a load, which was chosen to bring six trial glasses near their measured densities. So fast a quench leaves more disorder than a real glass has, and the composition may really crystallise or unmix.", "cell": "Number 1 of 6. One cell's values scatter about the glass's.", "atoms_in_the_cell": {"Ge": 36, "Sb": 34, "Te": 30}, "structure": {"method": "A learned potential's quench, last relaxed in r²SCAN+rVV10 by our DFT code.", "cubic_cell_side_angstrom": 14.495, "positions_angstrom": {"Ge": [[6.9, 4.38, 6.53], [5.42, 11.64, 6.43], [9.07, 2.44, 12.1], [7.1, 9.07, 3.87], [1.75, 0.72, 4.56], [4.04, 3.05, 3.75], [10.78, 3.12, 8.69], [7.84, 11.3, 6.69], [3.1, 6.68, 7.23], [11.21, 7.17, 9.59], [0.02, 4.43, 8.58], [2.62, 11.81, 2.41], [3.08, 1.29, 0.62], [0.11, 0.41, 2.63], [13.72, 11.22, 4.55], [1.76, 6.02, 9.22], [12.25, 0.86, 3.1], [7.18, 10.24, 12.39], [3.11, 5.46, 11.27], [10.36, 4.09, 1.96], [10.48, 1.04, 13.76], [5.51, 4.59, 11.87], [8.76, 12.03, 11.69], [9.15, 13.44, 13.76], [13.83, 1.61, 10.94], [12.83, 0.22, 12.77], [8.97, 10.41, 4.7], [10.27, 1.55, 1.75], [10.2, 11.23, 9.61], [0.47, 13.56, 13.56], [9.74, 12.37, 3.22], [5.99, 6.82, 12.88], [10.77, 8.98, 5.59], [2.8, 4.78, 5.5], [4.86, 5.91, 3.86], [14.37, 12.74, 8.27]], "Sb": [[13.24, 8.14, 8.19], [7.29, 0.79, 8.17], [9.49, 7.48, 7.46], [9.82, 5.7, 4.09], [6.29, 2.05, 12.37], [0.96, 2.18, 7.38], [6.82, 2.3, 0.62], [5.03, 10.81, 3.84], [13.26, 0.74, 8.44], [0.92, 8.46, 10.04], [13.8, 7.29, 12.2], [3.4, 8.42, 4.08], [6.45, 10.27, 0.5], [2.55, 8.68, 14.18], [4.28, 3.61, 1.01], [8.11, 7.86, 11.65], [3.07, 14.28, 12.87], [7.73, 6.86, 2.35], [5.03, 11.17, 11.03], [11.76, 7.67, 3.44], [5.29, 7.79, 8.42], [0.28, 11.31, 12.05], [14.42, 4.3, 3.14], [14.12, 6.66, 4.75], [3.13, 1.06, 9.04], [8.12, 9.63, 8.72], [5.09, 7.67, 0.74], [9.6, 4.73, 10.68], [12.68, 5.55, 6.96], [12.37, 10.64, 6.96], [3.99, 10.38, 8.33], [6.9, 13.81, 0.77], [8.32, 0.14, 3.13], [10.15, 7.2, 13.54]], "Te": [[9.07, 2.66, 6.58], [11.14, 9.28, 11.24], [9.11, 13.51, 7.03], [1.15, 12.77, 5.72], [4.36, 3.63, 7.4], [1.28, 8.84, 2.27], [13.09, 4.13, 10.83], [6.73, 13.41, 10.65], [1.92, 2.2, 11.45], [1.81, 8.96, 6.32], [10.87, 12.13, 0.83], [12.66, 4.81, 0.91], [1.52, 5.82, 13.46], [3.68, 11.59, 14.42], [11.79, 13.26, 4.71], [6.67, 3.54, 3.97], [4.08, 7.98, 11.34], [13.7, 9.48, 14.02], [2.08, 12.98, 9.78], [3.75, 14.4, 2.81], [5.01, 14.23, 6.46], [12.6, 2.88, 4.76], [0.09, 12.52, 1.47], [12.49, 12.67, 11.06], [9.18, 8.96, 1.09], [6.44, 7.25, 5.76], [0.57, 2.03, 0.64], [6.98, 4.76, 9.66], [8.75, 4.82, 14.45], [9.84, 0.89, 10.08]]}}, "density": {"method": "The volume that VASP's r²SCAN+rVV10 gave after the learned potential's quench.", "known_error": "It was about 4% under the measured density in 32 chalcogenide glasses and films.", "g_per_cm3": 5.77}, "thermal_conductivity": {"method": "Calculated by the harmonic theory of Allen and Feldman, in r²SCAN+rVV10 without spin, by our plane-wave PAW DFT code. That relaxed the cell's atoms again at its volume, to 0.003 eV/Å, and found its force constants by perturbation theory, at 300 eV and Γ. They were interpolated to 4×4×4 wavevectors. The long-ranged forces of the Born charges are left out in this cell, where the filled and empty levels at that k-point, which may be a defect's, lie within 0.5 eV, and the levels there are smeared by 0.05 eV. A mode's diffusivity sums its couplings to the others by the heat flux, and we gave that sum's delta function a Gaussian's standard deviation of 0.33 meV, which is four spacings of the lower half of the modes. The modes have Bose–Einstein statistics, and the structure is frozen at every temperature. Anharmonicity, the long free paths of sound waves, any electrons' heat and a film's interfaces are left out.", "known_error": "It usually reads low, and it failed its check on changes. For about 35 chalcogenide glasses and films at room temperature, it gave a median of about 0.75 of the measured value, and 0.6 to 1.15 for eight in ten. Most bulk selenides read about 0.7, as did Ge₂Sb₂Te₅, the best-measured film, while one laboratory's films and two Te-rich glasses mostly read high. It followed the changes among bulk Ge–Ga–Se glasses, but among like tellurides it did worse than assuming none. Other temperatures are unchecked, and many such glasses soften or crystallise below 600 K.", "at_300_k_w_per_m_k": 0.171, "along_x_y_and_z_at_300_k_w_per_m_k": [0.154, 0.186, 0.174], "by_temperature_w_per_m_k": {"100 K": 0.159, "150 K": 0.166, "200 K": 0.169, "250 K": 0.17, "300 K": 0.171, "400 K": 0.172, "500 K": 0.172, "600 K": 0.172}}, "run_times": ["r²SCAN+rVV10 relaxation, perturbation theory and Allen–Feldman sums in our DFT code (100 atoms): 1,336 s on 16 vCPUs (AMD EPYC)."]}